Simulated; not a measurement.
{"pair": "Ar–Hf", "atomic_numbers": [18, 72], "series": ["Short-range repulsion between Ar and another atom", "Short-range repulsion between Hf and another atom"], "about": "The energy of two neutral atoms as they're pushed together, over that of the separate atoms in the same method. It sets how an ion scatters and slows in plasma etching, sputtering and implantation. Each value is that of the lowest electronic state found with the nuclei at rest. A real collision can be too fast to stay in that state, and can eject electrons, and in a solid the neighbours change the last few eV.", "method": "All-electron calculations in PySCF, spin-unrestricted, with scalar relativity (spin-free X2C), Gaussian nuclei, density fitting and no spin–orbit coupling. The basis is Dyall's uncontracted all-electron triple-zeta one, to which we added even-tempered diffuse functions, and d and f functions in its gaps. It has no counterpoise correction. Of the functionals, r²SCAN is the main one, and only ωB97M-V has a term for dispersion.", "search": "At each distance r²SCAN searched the spins and the numbers of filled σ, π, δ and φ orbitals, in the like double-zeta basis, with real orbitals and the symmetry C2v. It moved one electron at a time, tried the neighbouring distances' configurations and orbitals, and tried opposite spins on the two atoms. The other methods ranked up to twelve of its configurations within 2 eV of its lowest, in that basis. Its own lowest few and each of theirs were then run in the triple-zeta basis, where each method gives its lowest. They all start from r²SCAN's orbitals, so they can miss a state that it puts higher or lacks, as where Hartree–Fock would part the two spins further, or slide into another of the same symmetry. No solution's stability was tested, so one may be a saddle point, and too high. For each free atom, up to eight within 2 eV were run in every method. A d-block atom was also run from every high-spin filling of its s and d orbitals, and of their hybrids. Under about 100 eV, Hartree–Fock then made a like search of its own for the pair, and gives the lower of its two results. MP2 and CCSD(T) weren't run on that search's states.", "correlated_methods": "CCSD(T) is unrestricted MP2 in the triple-zeta basis, plus the difference between CCSD(T) and MP2 in the double-zeta one, without its highest empty orbitals. For the pair it's the lowest over the configurations that are lowest in r²SCAN, ωB97M-V or MP2. A run with an amplitude over 0.6 has broken down, and isn't counted, for the pair or for an atom. CCSD(T) also needs the same Hartree–Fock determinant in both bases. So under 100 eV it isn't given where a jump in the difference between their MP2 correlation energies suggests otherwise, as at about 0.2% of points. MP2 and CCSD(T) correlate the outer 34 of the 90 electrons, and are given only at distances where a gap still lies between those and the rest. In MP2 tests of four heavy pairs that freeze shallow shells, that raised the repulsion by up to 4% at 20 to 110 eV, and by up to 16% at a few eV.", "formulas": "ZBL, Kr–C and Molière aren't calculations of this pair. They're the general screened Coulomb formulas that simulators of sputtering and implantation use, with the last two on Firsov's screening length, as in SDTrimSP's manual (Mutzke et al., report IPP 2019-02).", "numerical_checks": "A sample of 89 pairs was searched again, about twice as widely. Atoms with open d shells are the hardest to search, and there is one such atom in 39 of those pairs, and two in 14. Of the sample's 1845 distances, the second search was over 0.05 eV lower at 5 (at worst by 0.08 eV, for Mg–La at 2.2 Å, or 4% of its energy of 2.11 eV), and the first at 4 (at worst by 0.12 eV, for Br–Zr at 2 Å, or 7.1% of its energy of -1.67 eV). At 24 test geometries of 12 pairs, a much finer grid, exact integrals on the same density, and dropping fewer nearly dependent functions each moved r²SCAN's repulsion by at most 0.004 eV, and at most 0.7%.", "lab_check": "This sort of pair hasn't been checked against measurements, which we have only for pairs of noble gases. Pairs of noble gases missed our check against 26 curves of 14 pairs, which were fitted to the scattering of fast beams between 1954 and 1974, and mostly come from one review (Leonas, Sov. Phys. Usp. 15, 266 (1973)). At the middles of those curves, from 0.4 to 78 eV, r²SCAN's closest approach is off by a mean 5.4% (the mark was 5%, the signed mean is +3.7% and the worst 13%), CCSD(T)'s by 5.4% and the ZBL formula's by 9.7%. In its changes between pairs, of a mean 0.61 Å, r²SCAN is off by 21% (the mark was a third), with the right sign in 219 of the 222 over 0.1 Å.", "doubts": ["All the methods lack spin–orbit coupling, which is strong in Hf. In rough tests of six pairs with W, Pt, Pb or Bi (smeared r²SCAN without spin, in the double-zeta basis), it raised the repulsion by 8 to 48% at 2 to 5 eV, and moved it by up to 5% near 35 eV, and by at most 0.6% over 200 eV. So the last few eV are probably too low, and the free atom's spin needn't be the real one's."], "free_atoms_in_r²SCAN": {"Ar": {"spin": 0, "highest_filled_level_eV": -10.71}, "Hf": {"spin": 2, "highest_filled_level_eV": -3.78}}, "energies_eV": [{"distance_Å": 0.3, "r²SCAN": 7536.2, "LDA": 7521.0, "PBE0": 7533.5, "ωB97M-V": 7537.8, "Hartree–Fock": 7540.3, "ZBL": 8216.3, "Kr–C": 7718.8, "Molière": 8159.0}, {"distance_Å": 0.35, "r²SCAN": 5028.0, "LDA": 5015.3, "PBE0": 5025.8, "ωB97M-V": 5029.7, "Hartree–Fock": 5030.3, "ZBL": 5523.7, "Kr–C": 5178.0, "Molière": 5721.2}, {"distance_Å": 0.4, "r²SCAN": 3474.3, "LDA": 3462.9, "PBE0": 3472.5, "ωB97M-V": 3476.1, "Hartree–Fock": 3477.1, "ZBL": 3842.4, "Kr–C": 3586.0, "Molière": 4138.0}, {"distance_Å": 0.45, "r²SCAN": 2440.0, "LDA": 2430.4, "PBE0": 2438.5, "ωB97M-V": 2441.5, "Hartree–Fock": 2442.3, "MP2": 2439.9, "CCSD(T)": 2441.1, "ZBL": 2746.9, "Kr–C": 2548.0, "Molière": 3059.9}, {"distance_Å": 0.5, "r²SCAN": 1743.3, "LDA": 1735.2, "PBE0": 1742.2, "ωB97M-V": 1744.7, "Hartree–Fock": 1745.1, "MP2": 1741.7, "CCSD(T)": 1743.2, "ZBL": 2008.0, "Kr–C": 1849.5, "Molière": 2299.7}, {"distance_Å": 0.6, "r²SCAN": 953.0, "LDA": 946.7, "PBE0": 952.7, "ωB97M-V": 954.5, "Hartree–Fock": 956.0, "MP2": 950.7, "CCSD(T)": 952.8, "ZBL": 1130.4, "Kr–C": 1025.7, "Molière": 1344.5}, {"distance_Å": 0.7, "r²SCAN": 563.9, "LDA": 558.5, "PBE0": 564.1, "ωB97M-V": 565.6, "Hartree–Fock": 568.6, "MP2": 561.9, "CCSD(T)": 564.3, "ZBL": 670.7, "Kr–C": 599.6, "Molière": 811.3}, {"distance_Å": 0.8, "r²SCAN": 346.3, "LDA": 341.6, "PBE0": 346.8, "ωB97M-V": 348.2, "Hartree–Fock": 352.8, "MP2": 344.2, "CCSD(T)": 347.2, "ZBL": 413.6, "Kr–C": 364.4, "Molière": 500.4}, {"distance_Å": 0.9, "r²SCAN": 216.7, "LDA": 212.6, "PBE0": 217.4, "ωB97M-V": 218.6, "Hartree–Fock": 224.2, "MP2": 214.4, "CCSD(T)": 217.6, "ZBL": 263.0, "Kr–C": 227.9, "Molière": 313.6}, {"distance_Å": 1.0, "r²SCAN": 140.6, "LDA": 137.0, "PBE0": 141.2, "ωB97M-V": 142.3, "Hartree–Fock": 147.0, "MP2": 138.2, "CCSD(T)": 141.3, "ZBL": 171.5, "Kr–C": 145.7, "Molière": 199.1}, {"distance_Å": 1.1, "r²SCAN": 93.29, "LDA": 90.49, "PBE0": 94.1, "ωB97M-V": 95.02, "Hartree–Fock": 99.05, "MP2": 92.37, "CCSD(T)": 94.67, "ZBL": 114.2, "Kr–C": 94.63, "Molière": 127.7}, {"distance_Å": 1.2, "r²SCAN": 62.35, "LDA": 59.97, "PBE0": 63.07, "ωB97M-V": 63.89, "Hartree–Fock": 68.32, "MP2": 61.63, "CCSD(T)": 63.6, "ZBL": 77.57, "Kr–C": 62.25, "Molière": 82.54}, {"distance_Å": 1.3, "r²SCAN": 42.42, "LDA": 40.35, "PBE0": 43.03, "ωB97M-V": 43.75, "Hartree–Fock": 47.6, "MP2": 42.03, "CCSD(T)": 43.64, "ZBL": 53.6, "Kr–C": 41.35, "Molière": 53.74}, {"distance_Å": 1.4, "r²SCAN": 29.15, "LDA": 27.34, "PBE0": 29.66, "ωB97M-V": 30.29, "Hartree–Fock": 33.59, "MP2": 28.97, "CCSD(T)": 30.27, "ZBL": 37.63, "Kr–C": 27.68, "Molière": 35.2}, {"distance_Å": 1.5, "r²SCAN": 20.12, "LDA": 18.53, "PBE0": 20.55, "ωB97M-V": 21.07, "Hartree–Fock": 23.77, "MP2": 20.15, "CCSD(T)": 21.1, "ZBL": 26.8, "Kr–C": 18.65, "Molière": 23.17}, {"distance_Å": 1.6, "r²SCAN": 13.92, "LDA": 12.53, "PBE0": 14.18, "ωB97M-V": 14.66, "Hartree–Fock": 16.85, "MP2": 14.1, "CCSD(T)": 14.76, "ZBL": 19.35, "Kr–C": 12.63, "Molière": 15.32}, {"distance_Å": 1.8, "r²SCAN": 6.521, "LDA": 5.507, "PBE0": 6.708, "ωB97M-V": 7.028, "Hartree–Fock": 8.513, "MP2": 6.706, "CCSD(T)": 7.089, "ZBL": 10.45, "Kr–C": 5.87, "Molière": 6.776}, {"distance_Å": 2.0, "r²SCAN": 3.075, "LDA": 2.362, "PBE0": 3.23, "ωB97M-V": 3.418, "Hartree–Fock": 4.412, "MP2": 3.219, "CCSD(T)": 3.426, "ZBL": 5.865, "Kr–C": 2.764, "Molière": 3.034}, {"distance_Å": 2.2, "r²SCAN": 1.513, "LDA": 0.932, "PBE0": 1.626, "ωB97M-V": 1.721, "Hartree–Fock": 2.426, "MP2": 1.626, "CCSD(T)": 1.718, "ZBL": 3.397, "Kr–C": 1.315, "Molière": 1.372}, {"distance_Å": 2.4, "r²SCAN": 0.813, "LDA": 0.332, "PBE0": 0.861, "ωB97M-V": 0.895, "Hartree–Fock": 1.457, "MP2": 0.885, "CCSD(T)": 0.941, "ZBL": 2.016, "Kr–C": 0.631, "Molière": 0.626}, {"distance_Å": 2.6, "r²SCAN": 0.461, "LDA": 0.094, "PBE0": 0.504, "ωB97M-V": 0.505, "Hartree–Fock": 0.955, "MP2": 0.514, "CCSD(T)": 0.549, "ZBL": 1.218, "Kr–C": 0.305, "Molière": 0.287}, {"distance_Å": 2.8, "r²SCAN": 0.272, "LDA": 0.003, "PBE0": 0.324, "ωB97M-V": 0.307, "Hartree–Fock": 0.664, "MP2": 0.326, "CCSD(T)": 0.352, "ZBL": 0.747, "Kr–C": 0.148, "Molière": 0.133}, {"distance_Å": 3.0, "r²SCAN": 0.171, "LDA": -0.03, "PBE0": 0.224, "ωB97M-V": 0.197, "Hartree–Fock": 0.47, "MP2": 0.22, "CCSD(T)": 0.241, "ZBL": 0.463, "Kr–C": 0.073, "Molière": 0.062}, {"distance_Å": 3.25, "r²SCAN": 0.104, "LDA": -0.037, "PBE0": 0.126, "ωB97M-V": 0.112, "Hartree–Fock": 0.303, "MP2": 0.11, "CCSD(T)": 0.12, "ZBL": 0.257, "Kr–C": 0.03, "Molière": 0.024}, {"distance_Å": 3.5, "r²SCAN": 0.061, "LDA": -0.054, "PBE0": 0.063, "ωB97M-V": 0.046, "Hartree–Fock": 0.191, "MP2": 0.043, "CCSD(T)": 0.054, "ZBL": 0.144, "Kr–C": 0.012, "Molière": 0.009}], "closest_approach": {"about": "The turning point of a head-on collision with that energy in the centre-of-mass frame, by interpolating each method's energies.", "values": [{"energy_eV": 1, "distance_Å": {"r²SCAN": 2.331, "LDA": 2.185, "PBE0": 2.35, "ωB97M-V": 2.364, "Hartree–Fock": 2.577, "MP2": 2.358, "CCSD(T)": 2.379, "ZBL": 2.68, "Kr–C": 2.274, "Molière": 2.28}, "formulas'_errors_in_%_of_r²SCAN's_distance": {"ZBL": 15.0, "Kr–C": -2.4, "Molière": -2.2}, "of_the_methods_but_Hartree–Fock": {"spread_in_%_of_r²SCAN's_distance": 8.3, "against_ZBL": "all stop the atoms closer together"}}, {"energy_eV": 3, "distance_Å": {"r²SCAN": 2.007, "LDA": 1.945, "PBE0": 2.021, "ωB97M-V": 2.037, "Hartree–Fock": 2.126, "MP2": 2.02, "CCSD(T)": 2.037, "ZBL": 2.247, "Kr–C": 1.978, "Molière": 2.003}, "formulas'_errors_in_%_of_r²SCAN's_distance": {"ZBL": 12.0, "Kr–C": -1.4, "Molière": -0.2}, "of_the_methods_but_Hartree–Fock": {"spread_in_%_of_r²SCAN's_distance": 4.6, "against_ZBL": "all stop the atoms closer together"}}, {"energy_eV": 10, "distance_Å": {"r²SCAN": 1.687, "LDA": 1.655, "PBE0": 1.693, "ωB97M-V": 1.704, "Hartree–Fock": 1.752, "MP2": 1.693, "CCSD(T)": 1.706, "ZBL": 1.815, "Kr–C": 1.661, "Molière": 1.704}, "formulas'_errors_in_%_of_r²SCAN's_distance": {"ZBL": 7.6, "Kr–C": -1.6, "Molière": 1.0}, "of_the_methods_but_Hartree–Fock": {"spread_in_%_of_r²SCAN's_distance": 3.0, "against_ZBL": "all stop the atoms closer together"}}, {"energy_eV": 30, "distance_Å": {"r²SCAN": 1.392, "LDA": 1.376, "PBE0": 1.397, "ωB97M-V": 1.403, "Hartree–Fock": 1.433, "MP2": 1.391, "CCSD(T)": 1.402, "ZBL": 1.466, "Kr–C": 1.38, "Molière": 1.438}, "formulas'_errors_in_%_of_r²SCAN's_distance": {"ZBL": 5.3, "Kr–C": -0.9, "Molière": 3.3}, "of_the_methods_but_Hartree–Fock": {"spread_in_%_of_r²SCAN's_distance": 1.9, "against_ZBL": "all stop the atoms closer together"}}, {"energy_eV": 100, "distance_Å": {"r²SCAN": 1.083, "LDA": 1.076, "PBE0": 1.085, "ωB97M-V": 1.087, "Hartree–Fock": 1.098, "MP2": 1.08, "CCSD(T)": 1.086, "ZBL": 1.134, "Kr–C": 1.087, "Molière": 1.156}, "formulas'_errors_in_%_of_r²SCAN's_distance": {"ZBL": 4.7, "Kr–C": 0.4, "Molière": 6.7}, "of_the_methods_but_Hartree–Fock": {"spread_in_%_of_r²SCAN's_distance": 1.1, "against_ZBL": "all stop the atoms closer together"}}, {"energy_eV": 300, "distance_Å": {"r²SCAN": 0.83, "LDA": 0.827, "PBE0": 0.831, "ωB97M-V": 0.831, "Hartree–Fock": 0.835, "MP2": 0.829, "CCSD(T)": 0.831, "ZBL": 0.87, "Kr–C": 0.841, "Molière": 0.91}, "formulas'_errors_in_%_of_r²SCAN's_distance": {"ZBL": 4.8, "Kr–C": 1.3, "Molière": 9.6}, "of_the_methods_but_Hartree–Fock": {"spread_in_%_of_r²SCAN's_distance": 0.5, "against_ZBL": "all stop the atoms closer together"}}, {"energy_eV": 1000, "distance_Å": {"r²SCAN": 0.591, "LDA": 0.59, "PBE0": 0.591, "ωB97M-V": 0.592, "Hartree–Fock": 0.592, "MP2": 0.591, "CCSD(T)": 0.591, "ZBL": 0.623, "Kr–C": 0.605, "Molière": 0.658}, "formulas'_errors_in_%_of_r²SCAN's_distance": {"ZBL": 5.3, "Kr–C": 2.2, "Molière": 11.2}, "of_the_methods_but_Hartree–Fock": {"spread_in_%_of_r²SCAN's_distance": 0.2, "against_ZBL": "all stop the atoms closer together"}}, {"energy_eV": 3000, "distance_Å": {"r²SCAN": 0.4205, "LDA": 0.42, "PBE0": 0.4204, "ωB97M-V": 0.4206, "Hartree–Fock": 0.4206, "ZBL": 0.4365, "Kr–C": 0.4257, "Molière": 0.4534}, "formulas'_errors_in_%_of_r²SCAN's_distance": {"ZBL": 3.8, "Kr–C": 1.2, "Molière": 7.8}, "of_the_methods_but_Hartree–Fock": {"spread_in_%_of_r²SCAN's_distance": 0.1, "against_ZBL": "all stop the atoms closer together"}}]}, "momentum_transfer_cross_section": {"about": "The classical scattering integral of 1 − cos θ over the impact area, at that energy in the centre-of-mass frame, by our own quadrature. A calculated curve counts only where it's positive, so the pair's attraction is left out. The nuclear stopping is the energy that the moving atom loses to one at rest, integrated over the impact area, and so is that area times half its loss in a head-on collision. It's for the elements' mean masses, and leaves out electronic stopping.", "values": [{"energy_eV": 100, "area_Å²": {"r²SCAN": 4.31, "LDA": 4.25, "PBE0": 4.33, "ωB97M-V": 4.35, "Hartree–Fock": 4.47, "MP2": 4.29, "CCSD(T)": 4.34, "ZBL": 4.72, "Kr–C": 4.3, "Molière": 4.79}, "formulas'_errors_in_%_of_r²SCAN's_area": {"ZBL": 9.5, "Kr–C": -0.1, "Molière": 11.3}, "nuclear_stopping": {"Ar on Hf": {"energy_in_the_laboratory_eV": 122, "eV_Å²": {"r²SCAN": 158.0, "ZBL": 172.0}}, "Hf on Ar": {"energy_in_the_laboratory_eV": 547, "eV_Å²": {"r²SCAN": 704.0, "ZBL": 771.0}}}}, {"energy_eV": 300, "area_Å²": {"r²SCAN": 2.6, "LDA": 2.57, "PBE0": 2.6, "ωB97M-V": 2.61, "Hartree–Fock": 2.64, "MP2": 2.58, "CCSD(T)": 2.6, "ZBL": 2.85, "Kr–C": 2.65, "Molière": 3.07}, "formulas'_errors_in_%_of_r²SCAN's_area": {"ZBL": 9.7, "Kr–C": 2.2, "Molière": 18.1}, "nuclear_stopping": {"Ar on Hf": {"energy_in_the_laboratory_eV": 367, "eV_Å²": {"r²SCAN": 285.0, "ZBL": 313.0}}, "Hf on Ar": {"energy_in_the_laboratory_eV": 1640, "eV_Å²": {"r²SCAN": 1270.0, "ZBL": 1400.0}}}}, {"energy_eV": 1000, "area_Å²": {"r²SCAN": 1.37, "LDA": 1.37, "PBE0": 1.37, "ωB97M-V": 1.38, "Hartree–Fock": 1.38, "MP2": 1.37, "CCSD(T)": 1.37, "ZBL": 1.52, "Kr–C": 1.43, "Molière": 1.69}, "formulas'_errors_in_%_of_r²SCAN's_area": {"ZBL": 10.3, "Kr–C": 3.8, "Molière": 23.1}, "nuclear_stopping": {"Ar on Hf": {"energy_in_the_laboratory_eV": 1224, "eV_Å²": {"r²SCAN": 503.0, "ZBL": 555.0}}, "Hf on Ar": {"energy_in_the_laboratory_eV": 5468, "eV_Å²": {"r²SCAN": 2250.0, "ZBL": 2480.0}}}}, {"energy_eV": 3000, "area_Å²": {"r²SCAN": 0.712, "LDA": 0.71, "PBE0": 0.711, "ωB97M-V": 0.712, "Hartree–Fock": 0.712, "ZBL": 0.779, "Kr–C": 0.738, "Molière": 0.861}, "formulas'_errors_in_%_of_r²SCAN's_area": {"ZBL": 9.4, "Kr–C": 3.7, "Molière": 20.9}, "nuclear_stopping": {"Ar on Hf": {"energy_in_the_laboratory_eV": 3671, "eV_Å²": {"r²SCAN": 781.0, "ZBL": 854.0}}, "Hf on Ar": {"energy_in_the_laboratory_eV": 16404, "eV_Å²": {"r²SCAN": 3490.0, "ZBL": 3820.0}}}}]}, "electronic_states": {"about": "In r²SCAN. The screening is the energy as a share of the bare nuclei's repulsion. The spin is the excess of electrons with one spin over those with the other, or 2S. Where S² is well over S(S + 1), the determinant mixes several spin states, and its spin needn't be the true ground state's. Other methods' spins are given where their lowest configuration's differs. A dipole is positive if the second atom's end is. The next configuration's energy is over the lowest's, and is given only where one that was run lies within 1 eV. It has to differ in its numbers of σ, π, δ or φ electrons, or of doubly filled orbitals.", "values": [{"distance_Å": 0.3, "screening": 0.121, "electrons": "33 σ, 37 π, 16 δ, 4 φ", "spin": 2, "S²": 2.01, "highest_filled_level_eV": -3.49, "dipole_D": -1.86, "next_configuration_eV": 0.61, "starts_tried": 11}, {"distance_Å": 0.35, "screening": 0.0943, "electrons": "33 σ, 37 π, 16 δ, 4 φ", "spin": 2, "S²": 2.01, "highest_filled_level_eV": -3.5, "dipole_D": -3.55, "next_configuration_eV": 0.09, "starts_tried": 13}, {"distance_Å": 0.4, "screening": 0.0745, "electrons": "33 σ, 37 π, 16 δ, 4 φ", "spin": 2, "S²": 2.01, "highest_filled_level_eV": -3.19, "dipole_D": -2.67, "spin_in_other_methods": {"LDA": 0, "PBE0": 0, "ωB97M-V": 0}, "next_configuration_eV": 0.06, "starts_tried": 12}, {"distance_Å": 0.45, "screening": 0.0588, "electrons": "34 σ, 36 π, 16 δ, 4 φ", "spin": 0, "S²": 0.0, "highest_filled_level_eV": -3.93, "dipole_D": -3.59, "spin_in_other_methods": {"Hartree–Fock": 2}, "next_configuration_eV": 0.64, "starts_tried": 9}, {"distance_Å": 0.5, "screening": 0.0467, "electrons": "34 σ, 36 π, 16 δ, 4 φ", "spin": 0, "S²": 0.0, "highest_filled_level_eV": -3.89, "dipole_D": -3.61, "spin_in_other_methods": {"Hartree–Fock": 2}, "next_configuration_eV": 0.59, "starts_tried": 8}, {"distance_Å": 0.6, "screening": 0.0306, "electrons": "34 σ, 36 π, 16 δ, 4 φ", "spin": 0, "S²": 0.0, "highest_filled_level_eV": -3.9, "dipole_D": -3.37, "spin_in_other_methods": {"Hartree–Fock": 2}, "next_configuration_eV": 0.29, "starts_tried": 11}, {"distance_Å": 0.7, "screening": 0.0212, "electrons": "34 σ, 36 π, 16 δ, 4 φ", "spin": 0, "S²": 0.0, "highest_filled_level_eV": -4.0, "dipole_D": -2.67, "spin_in_other_methods": {"Hartree–Fock": 2}, "next_configuration_eV": 0.09, "starts_tried": 11}, {"distance_Å": 0.8, "screening": 0.0148, "electrons": "34 σ, 36 π, 16 δ, 4 φ", "spin": 0, "S²": 0.0, "highest_filled_level_eV": -4.14, "dipole_D": -1.33, "spin_in_other_methods": {"Hartree–Fock": 2}, "next_configuration_eV": 0.37, "starts_tried": 17}, {"distance_Å": 0.9, "screening": 0.0105, "electrons": "34 σ, 36 π, 16 δ, 4 φ", "spin": 0, "S²": 0.0, "highest_filled_level_eV": -4.26, "dipole_D": 0.04, "spin_in_other_methods": {"Hartree–Fock": 2}, "next_configuration_eV": 0.81, "starts_tried": 16}, {"distance_Å": 1.0, "screening": 0.00753, "electrons": "35 σ, 36 π, 15 δ, 4 φ", "spin": 2, "S²": 2.01, "highest_filled_level_eV": -3.88, "dipole_D": -1.72, "spin_in_other_methods": {"LDA": 0, "PBE0": 0, "ωB97M-V": 0, "Hartree–Fock": 6, "MP2": 0, "CCSD(T)": 0}, "next_configuration_eV": 0.01, "starts_tried": 22}, {"distance_Å": 1.1, "screening": 0.0055, "electrons": "36 σ, 36 π, 14 δ, 4 φ", "spin": 0, "S²": 1.0, "highest_filled_level_eV": -4.06, "dipole_D": -0.94, "spin_in_other_methods": {"LDA": 2, "PBE0": 2, "ωB97M-V": 2, "Hartree–Fock": 6, "CCSD(T)": 2}, "next_configuration_eV": 0.46, "starts_tried": 21}, {"distance_Å": 1.2, "screening": 0.00401, "electrons": "36 σ, 36 π, 14 δ, 4 φ", "spin": 0, "S²": 1.01, "highest_filled_level_eV": -3.76, "dipole_D": -0.2, "spin_in_other_methods": {"LDA": 2, "PBE0": 2, "ωB97M-V": 2, "Hartree–Fock": 2, "MP2": 2, "CCSD(T)": 2}, "next_configuration_eV": 0.63, "starts_tried": 18}, {"distance_Å": 1.3, "screening": 0.00295, "electrons": "36 σ, 36 π, 14 δ, 4 φ", "spin": 0, "S²": 1.01, "highest_filled_level_eV": -3.19, "dipole_D": 0.09, "spin_in_other_methods": {"LDA": 2, "PBE0": 2, "ωB97M-V": 2, "Hartree–Fock": 2, "MP2": 2, "CCSD(T)": 2}, "next_configuration_eV": 0.61, "starts_tried": 17}, {"distance_Å": 1.4, "screening": 0.00219, "electrons": "36 σ, 36 π, 14 δ, 4 φ", "spin": 0, "S²": 1.01, "highest_filled_level_eV": -2.88, "dipole_D": 0.04, "spin_in_other_methods": {"LDA": 2, "PBE0": 2, "ωB97M-V": 2, "Hartree–Fock": 2, "MP2": 2, "CCSD(T)": 2}, "next_configuration_eV": 0.36, "starts_tried": 17}, {"distance_Å": 1.5, "screening": 0.00162, "electrons": "36 σ, 36 π, 14 δ, 4 φ", "spin": 0, "S²": 1.01, "highest_filled_level_eV": -2.74, "dipole_D": -0.22, "spin_in_other_methods": {"LDA": 2, "PBE0": 2, "ωB97M-V": 2, "Hartree–Fock": 2, "MP2": 2, "CCSD(T)": 2}, "next_configuration_eV": 0.16, "starts_tried": 19}, {"distance_Å": 1.6, "screening": 0.00119, "electrons": "36 σ, 37 π, 13 δ, 4 φ", "spin": 2, "S²": 2.18, "highest_filled_level_eV": -2.87, "dipole_D": -1.31, "next_configuration_eV": 0.0, "starts_tried": 20}, {"distance_Å": 1.8, "screening": 0.000629, "electrons": "36 σ, 37 π, 13 δ, 4 φ", "spin": 2, "S²": 2.2, "highest_filled_level_eV": -2.92, "dipole_D": -2.07, "next_configuration_eV": 0.25, "starts_tried": 21}, {"distance_Å": 2.0, "screening": 0.00033, "electrons": "36 σ, 37 π, 13 δ, 4 φ", "spin": 2, "S²": 2.21, "highest_filled_level_eV": -3.01, "dipole_D": -2.59, "next_configuration_eV": 0.24, "starts_tried": 22}, {"distance_Å": 2.2, "screening": 0.000178, "electrons": "36 σ, 37 π, 13 δ, 4 φ", "spin": 2, "S²": 2.21, "highest_filled_level_eV": -3.05, "dipole_D": -2.83, "next_configuration_eV": 0.11, "starts_tried": 21}, {"distance_Å": 2.4, "screening": 0.000105, "electrons": "36 σ, 37 π, 13 δ, 4 φ", "spin": 2, "S²": 2.21, "highest_filled_level_eV": -3.14, "dipole_D": -2.79, "next_configuration_eV": 0.02, "starts_tried": 20}, {"distance_Å": 2.6, "screening": 6.42e-05, "electrons": "36 σ, 38 π, 12 δ, 4 φ", "spin": 2, "S²": 2.1, "highest_filled_level_eV": -3.43, "dipole_D": -2.1, "next_configuration_eV": 0.03, "starts_tried": 20}, {"distance_Å": 2.8, "screening": 4.08e-05, "electrons": "36 σ, 38 π, 12 δ, 4 φ", "spin": 2, "S²": 2.11, "highest_filled_level_eV": -3.51, "dipole_D": -1.69, "next_configuration_eV": 0.05, "starts_tried": 21}, {"distance_Å": 3.0, "screening": 2.75e-05, "electrons": "36 σ, 38 π, 12 δ, 4 φ", "spin": 2, "S²": 2.12, "highest_filled_level_eV": -3.55, "dipole_D": -1.29, "next_configuration_eV": 0.03, "starts_tried": 19}, {"distance_Å": 3.25, "screening": 1.81e-05, "electrons": "36 σ, 38 π, 12 δ, 4 φ", "spin": 2, "S²": 2.12, "highest_filled_level_eV": -3.6, "dipole_D": -0.87, "next_configuration_eV": 0.01, "starts_tried": 20}, {"distance_Å": 3.5, "screening": 1.15e-05, "electrons": "36 σ, 37 π, 13 δ, 4 φ", "spin": 2, "S²": 2.02, "highest_filled_level_eV": -3.67, "dipole_D": -0.83, "next_configuration_eV": 0.01, "starts_tried": 20}]}, "convergence_with_the_basis": [{"distance_Å": 0.4, "r²SCAN_eV": {"double_zeta": 3510.2, "triple_zeta": 3474.3, "quadruple_zeta": 3469.8}, "triple_over_quadruple_in_%": 0.1}, {"distance_Å": 0.8, "r²SCAN_eV": {"double_zeta": 354.6, "triple_zeta": 346.3, "quadruple_zeta": 345.1}, "triple_over_quadruple_in_%": 0.4}, {"distance_Å": 1.4, "r²SCAN_eV": {"double_zeta": 30.04, "triple_zeta": 29.15, "quadruple_zeta": 28.9}, "triple_over_quadruple_in_%": 0.9}, {"distance_Å": 2.0, "r²SCAN_eV": {"double_zeta": 3.164, "triple_zeta": 3.075, "quadruple_zeta": 3.049}, "triple_over_quadruple_in_%": 0.8}], "against_VASP": {"about": "How close VASP's PAW files can come. These are other runs than those above: r²SCAN without spin and with Fermi smearing of 0.3 eV, for the pair and its atoms, so that both codes treat spin and occupations alike. The values are free energies. VASP had its PBE-made files, a cubic box of 11 Å and the stated cutoff. Its error is against PySCF with all electrons, and includes those of its frozen cores, its overlapping spheres, its cutoff and its box, and that of PySCF's basis. The box's reached 3.5% in tests with Cs, at 3 eV. VASP's error is given as a percentage only where the all-electron repulsion is over 3 eV. A null is a run that didn't converge or finish, as VASP's may not where its spheres overlap far.", "values": [{"distance_Å": 1.0, "all_electrons_eV": 139.9, "VASP_eV": {"Ar and Hf at 400 eV": 80.23, "Ar and Hf_pv at 400 eV": 115.8, "Ar_GW and Hf_sv_GW at 900 eV": 146.1}, "error_in_%": {"Ar and Hf at 400 eV": -42.7, "Ar and Hf_pv at 400 eV": -17.3, "Ar_GW and Hf_sv_GW at 900 eV": 4.4}}, {"distance_Å": 1.1, "all_electrons_eV": 93.01, "VASP_eV": {"Ar and Hf at 400 eV": 64.66, "Ar and Hf_pv at 400 eV": 85.34, "Ar_GW and Hf_sv_GW at 900 eV": 100.3}, "error_in_%": {"Ar and Hf at 400 eV": -30.5, "Ar and Hf_pv at 400 eV": -8.2, "Ar_GW and Hf_sv_GW at 900 eV": 7.8}}, {"distance_Å": 1.2, "all_electrons_eV": 62.21, "VASP_eV": {"Ar and Hf at 400 eV": 51.08, "Ar and Hf_pv at 400 eV": 61.33, "Ar_GW and Hf_sv_GW at 900 eV": 68.04}, "error_in_%": {"Ar and Hf at 400 eV": -17.9, "Ar and Hf_pv at 400 eV": -1.4, "Ar_GW and Hf_sv_GW at 900 eV": 9.4}}, {"distance_Å": 1.3, "all_electrons_eV": 42.21, "VASP_eV": {"Ar and Hf at 400 eV": 38.52, "Ar and Hf_pv at 400 eV": 43.23, "Ar_GW and Hf_sv_GW at 900 eV": 45.97}, "error_in_%": {"Ar and Hf at 400 eV": -8.7, "Ar and Hf_pv at 400 eV": 2.4, "Ar_GW and Hf_sv_GW at 900 eV": 8.9}}, {"distance_Å": 1.4, "all_electrons_eV": 28.86, "VASP_eV": {"Ar and Hf at 400 eV": 27.68, "Ar and Hf_pv at 400 eV": 29.91, "Ar_GW and Hf_sv_GW at 900 eV": 31.01}, "error_in_%": {"Ar and Hf at 400 eV": -4.1, "Ar and Hf_pv at 400 eV": 3.6, "Ar_GW and Hf_sv_GW at 900 eV": 7.5}}, {"distance_Å": 1.5, "all_electrons_eV": 19.74, "VASP_eV": {"Ar and Hf at 400 eV": 19.33, "Ar and Hf_pv at 400 eV": 20.34, "Ar_GW and Hf_sv_GW at 900 eV": 20.9}, "error_in_%": {"Ar and Hf at 400 eV": -2.1, "Ar and Hf_pv at 400 eV": 3.1, "Ar_GW and Hf_sv_GW at 900 eV": 5.8}}, {"distance_Å": 1.6, "all_electrons_eV": 13.47, "VASP_eV": {"Ar and Hf at 400 eV": 13.34, "Ar and Hf_pv at 400 eV": 13.71, "Ar_GW and Hf_sv_GW at 900 eV": 14.07}, "error_in_%": {"Ar and Hf at 400 eV": -1.0, "Ar and Hf_pv at 400 eV": 1.8, "Ar_GW and Hf_sv_GW at 900 eV": 4.5}}, {"distance_Å": 1.8, "all_electrons_eV": 6.205, "VASP_eV": {"Ar and Hf at 400 eV": 6.246, "Ar and Hf_pv at 400 eV": 6.179, "Ar_GW and Hf_sv_GW at 900 eV": 6.34}, "error_in_%": {"Ar and Hf at 400 eV": 0.7, "Ar and Hf_pv at 400 eV": -0.4, "Ar_GW and Hf_sv_GW at 900 eV": 2.2}}, {"distance_Å": 2.0, "all_electrons_eV": 2.859, "VASP_eV": {"Ar and Hf at 400 eV": 2.864, "Ar and Hf_pv at 400 eV": 2.809, "Ar_GW and Hf_sv_GW at 900 eV": 2.85}}, {"distance_Å": 2.2, "all_electrons_eV": 1.366, "VASP_eV": {"Ar and Hf at 400 eV": 1.339, "Ar and Hf_pv at 400 eV": 1.334, "Ar_GW and Hf_sv_GW at 900 eV": 1.331}}]}, "run_times": ["a free atom's levels in PySCF, in r²SCAN and then Hartree–Fock, to choose its frozen core, 2 runs (1 atoms): 3 to 20 s each on 16 vCPUs (AMD EPYC).", "all-electron runs of a free atom in PySCF: a search of its configurations in r²SCAN, and then LDA, PBE0, ωB97M-V, Hartree–Fock, MP2 and CCSD(T), 2 runs (1 atoms): 6 to 361 s each on 16 vCPUs (AMD EPYC, Intel Xeon).", "all-electron runs of the pair at each distance in PySCF: a search of its configurations in r²SCAN, and then LDA, PBE0, ωB97M-V, Hartree–Fock, MP2 and CCSD(T) (2 atoms): 5,799 s on 32 vCPUs (AMD EPYC).", "a search of the pair's configurations, in all-electron Hartree–Fock in PySCF (2 atoms): 4,198 s on 16 vCPUs (AMD EPYC).", "all-electron runs of a free atom in PySCF, from each high-spin filling of its s and d orbitals: r²SCAN, LDA, PBE0, ωB97M-V, Hartree–Fock, MP2 and CCSD(T) (1 atoms): 365 s on 16 vCPUs (Intel Xeon).", "all-electron r²SCAN single points without spin in PySCF, of the pair and its atoms (2 atoms): 174 s on 16 vCPUs (AMD EPYC)."]}